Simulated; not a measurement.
{"molecule": "SeOBr2", "what": "The cross section and rate for the ionisation of dibromooxoselenium by electrons, with its polarisability, in the gas", "formula": "Br2OSe", "about": "Each species is calculated as one molecule in vacuum, in its lowest form found. Molecules are chosen to fill series, and some have never been made.", "series": ["The ions of MOBr2, in the gas", "The ions of Se(O)X2, in the gas", "The ions of SeOₙBr2, in the gas", "The ions of SeOBrₙ, in the gas"], "method": {"structure": "The lowest form found of the neutral, a singlet, from starts that the learned potential OrbMol-v2 proposed. It was relaxed in ωB97X-D3(BJ), in PySCF.", "cross_section": "The binary-encounter-Bethe (BEB) model of Kim and Rudd (Phys. Rev. A 50, 3954), a formula with no fitted constant, on the binding and kinetic energies of Hartree–Fock orbitals from PySCF 2.15.1. Those are in def2-TZVP. The level with the largest share (81%) of the orbital that ωB97X-D3(BJ)'s ion lacks is moved to ωB97M-V's vertical ionisation energy, as is any that lies above that, and the others keep Hartree–Fock's energies, which are often too deep. The rates depend strongly on those levels, so they're rougher than the peak. It's the total over all the ions that a collision gives, but leaves out excitation followed by autoionisation. Orbitals of like energies are listed together. Atoms beyond Ne have that basis uncontracted, and SBKJC core potentials, after Huo and Kim (Chem. Phys. Lett. 319, 576). Ionisation from those cores is left out.", "on_G₀W₀'s_levels": "The same sum, on ωB97X-D3(BJ)'s orbitals in that basis, with their binding energies from PySCF's G₀W₀ (density-fitted, by analytic continuation), and with no level moved. Each estimates a band of the photoelectron spectrum, without spin–orbit coupling, though beyond about 20 eV a real band often breaks up into satellites. Levels that DFT puts deeper than 40 eV only keep DFT's energies, and are marked so. A level's make-up is Löwdin's, in the free atoms' orbitals.", "dipole_and_polarisability": "ωB97M-V without its VV10 term, in PySCF, with all electrons in x2c-TZVPPall and diffuse functions. The polarisability is the electronic part alone, from the dipole in small static fields."}, "checks_against_measurements": ["On 13 measured peak cross sections of main-group molecules (etchants, CO2 and halides of Si, Ga, Ge and Sn), BEB on Hartree–Fock's levels is off by a mean of 1.54 Å² (20.6%), and it misses the limits that were set beforehand (20% in values, 50% in their differences, and 85% of those with the right sign). Its mean signed error is -9.8%, and its largest is 3.71 Å². Its differences between related molecules are 38% off, and 10 of the 11 that are clearly not zero have the right sign. On those 13, BEB on G₀W₀'s levels is off by 22.7%, and misses the limits too. On 7 more (alcohols, oxides of nitrogen and C2H2), which are too few to judge, the two are off by 12.5% and 20.6%, or 16.1% and 19.5% with a rough value for SiMe4.", "The rates, and the cross sections away from the peak, aren't checked.", "On 240 measured photoelectron bands up to 20 eV, of 50 small closed-shell molecules with no metal (matched in order), G₀W₀ is off by a mean of 0.24 eV (1.6%) and at most 1.0 eV, which passes the limit of 3% that was set beforehand. On 58 measured first bands of closed shells, many with heavy atoms, G₀W₀ is off by a mean of 0.15 eV (1.3%) and at most 0.5 eV, which passes the limit of 3% that was set beforehand. Radicals' aren't checked.", "On 16 measured polarisabilities (of hydrides, halides, three metallocenes and OsO4), ωB97M-V is off by a mean of 0.31 Å³ (3.6%), which passes the limit of 6% that was set beforehand, as do its trends. It had no case like this one, so this counts as unchecked."], "vertical_ionisation_energy_eV": {"ωB97M-V": 10.46, "PBE0-D3(BJ)": 10.42, "r²SCAN-D4": 10.38, "B2GP-PLYP-D3(BJ)": 10.74, "CCSD(T)": 10.59}, "Hartree–Fock_orbitals_[binding_eV,kinetic_eV,electrons]": [[11.3, 30.5, 2, "moved to the ionisation energy"], [11.7, 19.5, 2], [12.0, 25.9, 2], [12.3, 25.3, 2], [12.9, 36.1, 2], [13.1, 24.2, 2], [16.0, 39.3, 2], [16.6, 28.8, 2], [16.6, 37.9, 2], [24.1, 27.6, 2], [28.7, 13.5, 2], [30.0, 17.5, 2], [37.1, 60.0, 2], [560.0, 794.7, 2]], "BEB_cross_section_Å²": {"12 eV": 0.228, "15 eV": 1.78, "20 eV": 4.6, "30 eV": 8.34, "50 eV": 11.3, "70 eV": 11.9, "100 eV": 11.4, "200 eV": 8.92, "500 eV": 5.15, "1000 eV": 3.1}, "its_peak": {"eV": 70, "Å²": 11.9}, "BEB_rate_coefficient_for_Maxwellian_electrons_m³_per_s": {"kT = 2 eV": {"value": 2.4e-16, "with_the_methods'_highest_and_lowest_ionisation_energies": [2.3e-16, 2.5e-16]}, "kT = 3 eV": {"value": 2.3e-15, "with_the_methods'_highest_and_lowest_ionisation_energies": [2.2e-15, 2.3e-15]}, "kT = 5 eV": {"value": 1.6e-14, "with_the_methods'_highest_and_lowest_ionisation_energies": [1.5e-14, 1.6e-14]}, "kT = 10 eV": {"value": 8.4e-14, "with_the_methods'_highest_and_lowest_ionisation_energies": [8.3e-14, 8.4e-14]}}, "on_G₀W₀'s_levels": {"G₀W₀_levels_[binding_eV,kinetic_eV,electrons,make-up]": [[10.6, 36.1, 2, "47% Br 4p, 34% O 2p"], [10.9, 20.8, 2, "97% Br 4p"], [11.1, 29.1, 2, "79% Br 4p, 20% O 2p"], [11.4, 27.0, 2, "81% Br 4p"], [11.8, 36.0, 2, "56% Br 4p, 41% O 2p"], [12.0, 23.1, 2, "84% Br 4p"], [14.6, 40.2, 2, "46% O 2p, 34% Se 4p"], [15.1, 35.2, 2, "37% O 2p, 31% Se 4p"], [15.2, 25.1, 2, "38% Se 4p, 33% Br 4p"], [21.3, 29.6, 2, "39% Se 4s, 28% Br 4s"], [24.7, 13.7, 2, "91% Br 4s"], [25.7, 20.6, 2, "65% Br 4s"], [31.4, 55.4, 2, "57% O 2s, 26% Se 4s"], [523.7, 793.9, 2, "100% O 1s", "DFT's"]], "BEB_cross_section_Å²": {"12 eV": 0.46, "15 eV": 2.4, "20 eV": 5.67, "30 eV": 9.83, "50 eV": 13.0, "70 eV": 13.5, "100 eV": 12.9, "200 eV": 9.91, "500 eV": 5.68, "1000 eV": 3.4}, "its_peak": {"eV": 68, "Å²": 13.5}, "BEB_rate_coefficient_for_Maxwellian_electrons_m³_per_s": {"kT = 2 eV": 3.4e-16, "kT = 3 eV": 3e-15, "kT = 5 eV": 2e-14, "kT = 10 eV": 1e-13}, "agreement": "Its first level, at 10.62 eV, is 1% above ωB97M-V's vertical ionisation energy without its spin–orbit shift. Its peak is 13% above that on Hartree–Fock's levels, and its rate at kT = 3 eV is 33% above theirs."}, "in_ωB97M-V": {"dipole_moment_D": 2.27, "mean_polarisability_Å³": 12.0}, "atoms_in_ωB97X-D3(BJ)_Å": "Se 0.000 0.000 0.000; O -0.921 0.919 0.919; Br 0.145 1.106 -2.059; Br 2.196 0.413 0.699", "run_times": ["ωB97X-D3(BJ) relaxations of a neutral species, with its vibrations, and its single points in four functionals and with spin–orbit coupling, and its ions at that structure, its Hartree–Fock orbitals and its dipole in small fields, in PySCF (4 atoms): 359 s on 4 vCPUs (AMD EPYC).", "ωB97X-D3(BJ) single points of a neutral and its cation, with the neutral's Hartree–Fock orbitals and G0W0 levels, in PySCF (4 atoms): 79 s on 4 vCPUs (AMD EPYC)."]}